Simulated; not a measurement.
{"formula": "LuCuO3", "space_group": "Pnma", "property": "elastic stiffness", "method": {"name": "r²SCAN, from the stresses under strains of about 1% with the atoms relaxed, at 0 K", "program": "dft", "known_error": "In our tests of r²SCAN on semiconductors and insulators without moments, the bulk modulus was typically 6% from the measured one (167 crystals), and the shear modulus 4%, mostly too high (57)."}, "notes": ["The constants are the independent ones, in Voigt's notation, with x along a and y in the plane of a and b.", "The first three moduli are a polycrystal's, as Hill's means of Reuss's and Voigt's bounds, and they give the sound speeds and the Debye temperature. The hydrostatic bulk modulus is a single crystal's, in the limit of zero pressure. The minimum conductivity is Cahill's estimate of what vibrations alone would carry in the same solid fully disordered, at high temperature, and isn't the crystal's.", "An elastically stable crystal can still have unstable vibrations."], "caution": "The crystal's structure or ground state is in some doubt; see the notes after the results.", "values": {"bulk_modulus_GPa": 152, "shear_modulus_GPa": 69.8, "young_modulus_GPa": 182, "poisson_ratio": 0.3, "elastically_stable": true, "elastic_constants_GPa": {"C11": 183, "C12": 155, "C13": 81.0, "C22": 331, "C23": 110, "C33": 239, "C44": 85.5, "C55": 64.9, "C66": 77.8}, "density_g_per_cm3": 8.8, "hydrostatic_bulk_modulus_GPa": 143, "bulk_modulus_bounds_GPa": [143, 161], "shear_modulus_bounds_GPa": [66.8, 72.7], "universal_anisotropy_index": 0.57, "bulk_over_shear_modulus": 2.17, "young_moduli_along_x_y_z_GPa": [106, 191, 194], "linear_compressibilities_along_x_y_z_per_TPa": [4.09, 0.2, 2.71], "longitudinal_sound_speed_km_per_s": 5.27, "transverse_sound_speed_km_per_s": 2.82, "mean_sound_speed_km_per_s": 3.15, "debye_temperature_K": 423, "minimum_lattice_thermal_conductivity_W_per_m_K": 1.2}, "structure": {"cell": {"a": 6.124, "b": 6.878, "c": 5.133}, "sites": [["Lu", "4c", 0.1036, 0.25, 0.4763], ["Cu", "4a", 0, 0, 0], ["O", "4c", 0.4499, 0.25, 0.6274], ["O", "8d", 0.1544, 0.5522, 0.7026]], "relaxed_in": "r²SCAN", "starting_structure": "a calculated one from the Open Quantum Materials Database"}, "ground_state": {"method": "r²SCAN", "program": "dft", "energy_above_hull_meV_per_atom": 47, "magnetic_order": "none"}, "notes_on_the_results": {"notes": ["The remaining notes are on the crystal's structure and ground state.", "Learned potentials relaxed some other structures of this formula and put them higher, and DFT didn't calculate them, so one may still be lower.", "In r²SCAN, a gap as narrow as this crystal's is often half the real one, or less."]}, "run_times": {"this_property": ["r²SCAN relaxation in a fixed cell for the elastic constants, 6 runs (20 atoms, 1,430 k-points, 5 steps): 5.8 to 8.7 min each on 16 vCPUs (AMD EPYC), summing to 44 min."]}}